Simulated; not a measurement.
{"formula": "Ra2AmS6", "space_group": "P4_2/nmc", "property": "effective masses", "method": {"name": "r²SCAN+rVV10 without spin–orbit coupling or phonons, as the bare bands' conductivity masses, averaged over each edge's carriers at 300 K", "program": "The DFT code and BoltzTraP2 26.3.1", "known_error": "We have no test on magnets or on bands as narrow as its electrons', whose masses depend strongly on the functional, and whose real carriers often hop as small polarons."}, "notes": ["A carrier's mass is the harmonic mean over directions.", "The distance to the next band is the least at one k-point, among the states within 0.1 eV of the edge.", "A density-of-states mass is that of one band with both spins which would hold as many carriers.", "The moments are held in their order, which a real crystal may have lost at 300 K. Another order, even of nearly the same energy, can halve or double a heavy mass.", "Values are capped at 50 mₑ. A heavier mass is only rough, and the interpolation's noise can make it far too light.", "In reality an actinide's 5f bands are much changed by spin–orbit coupling and by correlation, which are left out, so the figures for any edge that is made of them are only a rough guide.", "Coordinates of k are in the reciprocal axes of the conventional cell.", "The remaining notes are on the crystal's structure and ground state.", "Nearly all the compounds of Am and Ra from which the hull is built are copies of like elements' compounds, so a missing competing phase is likelier than usual.", "A partly filled 5f shell has several states in r²SCAN, and a calculation can end in one that is up to 0.1 eV per atom above the lowest, with another gap and another ranking of the magnetic orders. In our tests against measurement, r²SCAN bound trivalent americium too weakly, by about 0.8 eV for each Am atom, and tetravalent by 0.4. So it can make americium divalent where it really isn't.", "The ground state's moments on americium are the spins alone, without the orbital moments that spin–orbit coupling brings. In trivalent americium, the usual kind, the orbital moment cancels the spin, so americium may really have no moment.", "r²SCAN puts the filled 5f levels of americium too high and the empty ones too low, so the real gap may be much wider than r²SCAN's.", "The ground state's two gaps alone don't show whether spin–orbit coupling has inverted the bands.", "r²SCAN+rVV10 can choose the wrong magnetic order, or give one to a crystal that really has none."], "caution": "Some of these results are doubtful; see the notes after them.", "structure": {"origin_choice": 2, "cell": {"a": 5.514, "c": 16.05}, "sites": [["Ra", "4c", 0.75, 0.25, 0.1185], ["Am", "2a", 0.75, 0.25, 0.75], ["S", "4d", 0.25, 0.25, 0.2332], ["S", "8g", 0.25, 0.5629, 0.4163]], "relaxed_in": "r²SCAN+rVV10", "starting_structure": "a guess, made by putting other elements into another crystal's structure, with its cell estimated from like compounds, by learned potentials and a fit to DFT's volumes"}, "values": {"electron_mass_mₑ": 4.7, "electron_masses_by_direction_mₑ": {"in the ab plane": 3.6, "along c": 12}, "electron_density_of_states_mass_mₑ": 7.5, "effective_density_of_conduction_states_at_300_K_per_cm3": 5.1e+20, "conduction_bottom_at": "near k = (0.29, 0, 0.5)", "distance_to_the_next_conduction_band_of_its_spin_eV": 0.0, "distance_to_the_conduction_bottom_of_the_other_spin_eV": 1.37, "hole_mass_mₑ": 1.2, "hole_masses_by_direction_mₑ": {"in the ab plane": 0.82, "along c": "over 50"}, "hole_density_of_states_mass_mₑ": 2.6, "effective_density_of_valence_states_at_300_K_per_cm3": 1e+20, "valence_top_at": "near k = (0.4, 0, 0.5)", "distance_to_the_next_valence_band_of_its_spin_eV": 0.0, "distance_to_the_valence_top_of_the_other_spin_eV": 0.16}, "ground_state": {"method": "r²SCAN+rVV10", "program": "dft", "energy_above_hull_meV_per_atom": 17, "magnetic_order": "ferromagnetic", "kind_of_order_is_decided_in_this_method": false}, "notes_on_the_results": {"notes": ["Holes, whose edge lies at a point near k = (0.4, 0, 0.5): 0.82 mₑ in the ab plane and 95 along c, with a harmonic mean of 1.22. Their density-of-states mass, that of one band with both spins which would hold as many carriers as all their valleys do, is 2.56 mₑ. At the edge's own wavevector, the next band of its spin lies 0.15 eV lower. Among the states within 0.1 eV of the edge, that vertical distance falls to zero. The other spin's edge lies about 0.16 eV lower.", "The gap of these bands, 0.22 eV, is well under HSE06's, 0.86, so their edges may be other states than the real ones, or have other shapes.", "The remaining notes are on the crystal's structure and ground state.", "The magnetic order is undecided, since the lowest states are too close to rank with confidence."]}, "run_times": {"this_property": ["r²SCAN+rVV10 single point with band energies, 7 runs (18 atoms, 100 k-points, spin-polarised): from 82 s (bands at 1 k-point) to 4.8 min (bands at 320 k-points) on 16 vCPUs, summing to 18 min.", "BoltzTraP2, band interpolation and Boltzmann transport (18 atoms, 14 bands, 492 irreducible k-points): 12 s on 4 vCPUs (AMD EPYC).", "Together these used 4.8 vCPU-hours."]}}